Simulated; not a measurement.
{"formula": "Sc3NiRh", "space_group": "P2_1/m", "property": "optical response and colour of a metal", "method": {"name": "r²SCAN", "program": "dft", "known_error": "In our tests on 21 metals, its reflectance near 633 nm missed the measured one by 4 percentage points in the median, but by 19 to 28 in copper, TiN and AuAl₂, and in an earlier test by 38 in VN."}, "notes": ["The spectrum is that of independent particles, without local fields or spin–orbit coupling. The free electrons' damping isn't calculated, but taken as 0.1 eV. The transitions between bands are smeared by 0.1 eV, and their lifetimes, which would smooth peaks and dips, are left out.", "A reflectance is a flat surface's at normal incidence, and the colour is that of its mirror reflection in daylight. They and ε are means over polarisations. The film is free-standing and has that mean ε, and the sunlight is AM1.5G. The sphere is far smaller than the wavelength, and a value for a range is a mean over photon energy. The dip is the lowest clear local minimum from 390 to 750 nm, and its place is only rough.", "The lowest plasmon is taken as the first energy at which ε₁ rises through zero with an ε₂ under 2, or under 5 if that zero is sharp. The strongest peak of energy loss can lie far higher. Over 8 eV ε₁ often grazes zero, so the plasmon can be many eV wide, and another zero could have counted. Its energy hasn't been tested against measurement."], "structure": {"cell": {"a": 6.67, "b": 3.899, "c": 7.583, "beta": 109.93}, "sites": [["Sc", "2e", 0.0859, 0.25, 0.2327], ["Sc", "2e", 0.3077, 0.25, 0.9265], ["Sc", "2e", 0.6391, 0.25, 0.4019], ["Ni", "2e", 0.0606, 0.25, 0.5866], ["Rh", "2e", 0.6516, 0.25, 0.8116]], "relaxed_in": "r²SCAN", "starting_structure": "a calculated one from the Alexandria database"}, "values": {"unscreened_plasma_energy_of_free_electrons_eV": 2.5, "least_unscreened_plasma_energy_over_polarisations_eV": 1.83, "polarisation_of_plasmon_and_onset": "in the direction in which the crystal conducts best", "lowest_plasmon_eV": 11.94, "interband_onset_eV": null, "reflectance_percent": {"450 nm": 45, "550 nm": 52, "633 nm": 54, "650 nm": 54}, "permittivity_at_633_nm": {"ε1": -0.87, "ε2": 19}, "dip_in_reflectance": {"wavelength_nm": 410, "reflectance_percent": 44}, "interband_ε2": {"0.5 eV": 79, "0.75 eV": 48, "1 eV": 33, "1.25 eV": 28, "1.5 eV": 23, "2 eV": 18, "3 eV": 13, "5 eV": 6.8}, "plasmonic_quality_−ε1/ε2_at_633_nm": 0.04, "colour_CIELAB": {"L*": 77, "a*": -1, "b*": 6, "C*": 6}, "sunlight_absorbed_by_an_opaque_piece_percent": 44, "daylight_through_a_10_nm_film_percent": 26, "width_of_hyperbolic_range_eV": 0.0, "absorption_of_a_small_sphere_in_water_um2_per_um3": {"400 to 700 nm": 16, "700 to 1350 nm": 5.7}, "mean_interband_ε2_from_800_to_2500_nm": 39}, "ground_state": {"method": "r²SCAN", "program": "dft", "energy_above_hull_meV_per_atom": 50, "magnetic_order": "none"}, "notes_on_the_results": {"notes": ["The free electrons' plasma energy is 2.50 eV (3.2 along b, 2.2 at 19° from c and 1.8 at 39° from a). The plasmon is given for light polarised in the direction in which the crystal conducts best. That polarisation's ε₁ first rises through zero at 2.88 eV, but with an ε₂ of 12 that is too damped to count as a plasmon. The lowest zero that is sharp, or has little loss, is the plasmon at 11.94 eV.", "Up to 8 eV, the mean ε₂ of the transitions between bands has a local peak of 16 at 3.4 eV. For light polarised in the direction in which the crystal conducts best, the ε₂ of the transitions between bands is already over 1 at 0.3 eV, the lowest energy that is looked at, so no onset is given. A clear window, in which it stays under 1 just above the plasmon, is looked for only where the plasmon lies under 5 eV.", "At 633 nm, by axis, ε is −2.8 + 21i along b, −1.4 + 22i at 10° from a and 1.6 + 16i at 30° from c. Depending on the polarisation, the reflectance runs from 48 to 57%, a contrast of 9 points.", "The absorption of a small sphere of it in water has no strong, clear peak between 0.5 and 5 eV, but rises to 80 μm² per μm³ by 5 eV. The sphere's plasmon needs ε₁ near −3.5 and a small ε₂.", "From 0.95 eV to 2.88 eV, ε₁ is negative for one polarisation and positive for another, and that is the widest of several such stretches. But to count as hyperbolic it has to be larger in size than ε₂ in both, and no such range is 0.05 eV wide. Within that stretch it comes nearest at 2.53 eV, where ε is −2.5 + 14i at 6° from a and 2.2 + 13i nearly perpendicular to the ab plane."]}, "run_times": {"this_property": ["r²SCAN single point with independent-particle optics (10 atoms, 324 k-points, 175 bands, k·p interpolation between the k-points): 3.1 min on 4 vCPUs (AMD EPYC)."]}}